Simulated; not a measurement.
{"formula": "Hf2Zr2Ti3", "space_group": "C2/m", "property": "optical response and colour of a metal", "method": {"name": "r²SCAN", "program": "dft", "known_error": "In our tests on 21 metals, its reflectance near 633 nm missed the measured one by 4 percentage points in the median, but by 19 to 28 in copper, TiN and AuAl₂, and in an earlier test by 38 in VN."}, "notes": ["The spectrum is that of independent particles, without local fields or spin–orbit coupling. The free electrons' damping isn't calculated, but taken as 0.1 eV. The transitions between bands are smeared by 0.1 eV, and their lifetimes, which would smooth peaks and dips, are left out.", "A reflectance is a flat surface's at normal incidence, and the colour is that of its mirror reflection in daylight. They and ε are means over polarisations. The film is free-standing and has that mean ε, and the sunlight is AM1.5G. The sphere is far smaller than the wavelength, and a value for a range is a mean over photon energy.", "The lowest plasmon is taken as the first energy at which ε₁ rises through zero with an ε₂ under 2, or under 5 if that zero is sharp. The strongest peak of energy loss can lie far higher. Over 8 eV ε₁ often grazes zero, so the plasmon can be many eV wide, and another zero could have counted. Its energy hasn't been tested against measurement."], "values": {"unscreened_plasma_energy_of_free_electrons_eV": 3.03, "least_unscreened_plasma_energy_over_polarisations_eV": 2.43, "polarisation_of_plasmon_and_onset": "in the direction in which the crystal conducts best", "lowest_plasmon_eV": 16.61, "interband_onset_eV": null, "reflectance_percent": {"450 nm": 56, "550 nm": 56, "633 nm": 61, "650 nm": 61}, "permittivity_at_633_nm": {"ε1": -4.6, "ε2": 25}, "interband_ε2": {"0.5 eV": 88, "0.75 eV": 55, "1 eV": 41, "1.25 eV": 40, "1.5 eV": 35, "2 eV": 24, "3 eV": 16, "5 eV": 7.3}, "plasmonic_quality_−ε1/ε2_at_633_nm": 0.19, "colour_CIELAB": {"L*": 81, "a*": 2, "b*": 1, "C*": 2}, "sunlight_absorbed_by_an_opaque_piece_percent": 38, "daylight_through_a_10_nm_film_percent": 20, "width_of_hyperbolic_range_eV": 0.0, "absorption_of_a_small_sphere_in_water_um2_per_um3": {"400 to 700 nm": 13, "700 to 1350 nm": 4.0}, "mean_interband_ε2_from_800_to_2500_nm": 48}, "structure": {"cell": {"a": 14.163, "b": 3.024, "c": 7.634, "beta": 119.26}, "sites": [["Hf", "4i", 0.3567, 0, 0.1484], ["Zr", "4i", 0.0789, 0, 0.4309], ["Ti", "2a", 0, 0, 0], ["Ti", "4i", 0.2969, 0, 0.729]], "relaxed_in": "r²SCAN", "starting_structure": "a calculated one from the Alexandria database"}, "ground_state": {"method": "r²SCAN", "program": "dft", "energy_above_hull_meV_per_atom": 112, "magnetic_order": "none"}, "notes_on_the_results": {"notes": ["The free electrons' plasma energy is 3.03 eV (3.3 along b, 3.2 nearly perpendicular to the bc plane and 2.4 at 8° from c). The plasmon is given for light polarised in the direction in which the crystal conducts best. That polarisation's ε₁ first rises through zero at 0.94 eV, but with an ε₂ of 30 that is too damped to count as a plasmon. The lowest zero that is sharp, or has little loss, is the plasmon at 16.61 eV.", "For light polarised in the direction in which the crystal conducts best, the ε₂ of the transitions between bands is already over 1 at 0.3 eV, the lowest energy that is looked at, so no onset is given. A clear window, in which it stays under 1 just above the plasmon, is looked for only where the plasmon lies under 5 eV.", "At 633 nm, depending on the polarisation, the reflectance runs from 58 to 62%, a contrast of 3 points by the unrounded values.", "The absorption of a small sphere of it in water has no strong, clear peak between 0.5 and 5 eV, but rises to 74 μm² per μm³ by 5 eV. The sphere's plasmon needs ε₁ near −3.5 and a small ε₂.", "From 0.94 eV to 1.81 eV, ε₁ is negative for one polarisation and positive for another, and that is the widest of several such stretches. But to count as hyperbolic it has to be larger in size than ε₂ in both, and no such range is 0.05 eV wide. Within that stretch it comes nearest at 1.37 eV, where ε is −7.0 + 44i at 11° from c and 5.1 + 31i along b."]}, "run_times": {"this_property": ["r²SCAN single point with independent-particle optics (7 atoms, 450 k-points, 134 bands, k·p interpolation between the k-points): 4.1 min on 4 vCPUs (Intel Xeon)."]}}